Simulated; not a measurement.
{"formula": "Ti2FeNiBi2", "space_group": "I-42d", "property": "band gap and magnetic moments under pressure", "method": {"name": "r²SCAN, from cells of slightly less and more volume with the shape and atoms relaxed, at 0 K", "program": "dft", "known_error": "In our tests of r²SCAN on nine mostly stiff crystals without moments, the gap's dE/d ln V was on average 1.0 eV from the measured one and its dE/dP 7 meV per GPa, though a soft crystal's error per GPa can be many times that, and those tests say nothing of a magnet's slopes."}, "notes": ["The slopes leave out spin–orbit coupling, which can change them.", "The remaining notes are on the crystal's structure and ground state.", "r²SCAN puts the magnetic metals Cr, Fe and Co too low in energy beside many of their compounds, so one that has been made can seem unstable, most of all where that element is among its competing phases.", "Without spin–orbit coupling, the gap in r²SCAN of a compound of Pb, Bi or Po can be far wider than the real one, as it is in PbTe and Bi₂Te₃.", "r²SCAN can choose the wrong magnetic order, or give one to a crystal that really has none."], "structure": {"cell": {"a": 6.053, "c": 12.083}, "sites": [["Ti", "8d", 0.2384, 0.25, 0.125], ["Fe", "4a", 0, 0, 0], ["Ni", "4b", 0, 0, 0.5], ["Bi", "8d", 0.7458, 0.25, 0.125]], "relaxed_in": "r²SCAN", "starting_structure": "a calculated one from the Open Quantum Materials Database"}, "values": {"gap_slope_with_pressure_meV_per_GPa": 27.5, "gap_slope_with_log_volume_eV": -2.62, "least_direct_gap_slope_with_log_volume_eV": -4.4, "log_moment_slope_with_log_volume": 6.88, "hydrostatic_bulk_modulus_GPa": 95.0}, "ground_state": {"method": "r²SCAN", "program": "dft", "energy_above_hull_meV_per_atom": 46, "band_gap_eV": 0.22, "band_gap_with_spin_orbit_eV": 0.21, "magnetic_order": "ferrimagnetic"}, "notes_on_the_results": {"notes": ["With 1% less and more volume (steps of 0.01 in ln V), and the shape and atoms relaxed, in the same magnetic order, the pressure changes by +0.97 and −0.93 GPa, which is a bulk modulus of 95.0 GPa. Each 1% of volume changes a by 0.33% and c by 0.33%.", "The r²SCAN gap changes by +28 meV when squeezed and by −24 meV when stretched, so dE/d ln V is −2.62 eV and dE/dP is 27.5 meV per GPa.", "The least direct gap changes by +46 meV when squeezed and by −42 meV when stretched, so its dE/d ln V is −4.40 eV and its dE/dP is 46.3 meV per GPa.", "The integral of the spin density's size, which is 0.56 μB per atom, changes by −7.13% when squeezed and by +6.63% when stretched, so d ln m/d ln V is 6.88."]}, "run_times": {"this_property": ["r²SCAN relaxation in a fixed cell, 5 runs (12 atoms, 200 k-points, spin-polarised): from 19 s (1 step) to 33 s (3 steps) on 16 vCPUs (AMD EPYC), summing to 2.4 min.", "r²SCAN single point with band energies, 3 runs (12 atoms, 200 k-points, bands at 72 k-points, spin-polarised): 16 to 21 s each on 16 vCPUs (AMD EPYC), summing to 54 s.", "Together these used 53 vCPU-minutes."]}}